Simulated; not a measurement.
{"material": "amorphous Si₅₉N₃₆H₅ at 2.569 g/cm³", "nominal_atomic_percent": {"H": 5.0, "N": 36.0, "Si": 59.0}, "how_its_cells_were_made": "Learned potentials (NEPs) cooled 6 melts of about 103 atoms (starting temperature 3300 to 3900 K) at 7.7 to 34 K/ps, at the stated density. Of several coolings of each, the amorphous one of lowest energy was annealed by the learned potential PET-MAD. The amorphous ones were 6 from NEP89. VASP, in r²SCAN+rVV10 without spin, then relaxed each glass's atoms at 0 K. Springs hindered gas molecules from forming while it was hot. The density is an input. So fast a quench leaves far more dangling bonds than a real film has, and the composition may really crystallise or unmix.", "cell": "Number 5 of 6. One cell's values scatter about the glass's.", "atoms_in_the_cell": {"H": 6, "N": 38, "Si": 62}, "structure": {"method": "A learned potential's quench, last relaxed in r²SCAN+rVV10 by our DFT code.", "cubic_cell_side_angstrom": 11.379, "positions_angstrom": {"H": [[7.77, 5.94, 2.76], [10.89, 0.57, 4.1], [8.09, 11.23, 9.17], [10.92, 0.23, 1.67], [7.28, 8.48, 2.37], [9.47, 6.22, 4.52]], "N": [[0.07, 4.5, 5.65], [7.85, 4.35, 10.08], [3.79, 7.12, 6.22], [2.45, 0.55, 3.77], [10.39, 8.55, 9.28], [8.42, 6.66, 0.29], [10.7, 8.31, 3.62], [3.73, 9.42, 4.3], [3.45, 10.64, 9.53], [0.84, 6.85, 1.69], [1.67, 1.45, 9.86], [1.22, 9.69, 5.36], [5.67, 8.98, 8.89], [2.06, 5.24, 7.48], [1.35, 7.94, 7.64], [10.68, 5.97, 7.9], [10.48, 8.76, 0.77], [1.24, 10.0, 10.92], [8.24, 8.74, 2.16], [0.39, 3.15, 8.01], [9.58, 11.37, 6.64], [3.39, 9.56, 7.2], [5.83, 9.08, 6.08], [10.62, 3.28, 10.76], [10.44, 0.98, 9.15], [8.55, 3.95, 1.37], [1.5, 9.57, 2.44], [8.23, 6.86, 8.88], [3.86, 7.51, 9.48], [10.4, 8.52, 6.47], [8.22, 1.74, 10.89], [5.75, 11.37, 7.66], [1.14, 6.89, 5.22], [8.06, 9.36, 7.71], [8.26, 2.24, 8.07], [0.91, 10.62, 8.15], [7.92, 9.13, 10.63], [8.32, 9.36, 4.86]], "Si": [[5.25, 4.11, 7.5], [6.18, 0.82, 6.16], [5.04, 1.53, 1.65], [6.37, 6.26, 4.69], [8.78, 8.36, 0.59], [0.76, 5.41, 4.38], [5.67, 3.19, 3.38], [4.68, 5.3, 3.06], [3.17, 4.51, 8.7], [8.73, 1.14, 9.35], [4.9, 2.63, 5.63], [4.61, 9.3, 0.95], [7.44, 6.07, 10.31], [2.71, 0.96, 2.02], [8.48, 5.53, 5.39], [8.63, 8.54, 9.14], [2.12, 3.2, 1.46], [11.19, 2.97, 4.77], [3.9, 9.11, 8.84], [4.14, 8.8, 5.87], [0.29, 4.28, 0.41], [8.05, 0.83, 2.63], [11.02, 0.31, 7.63], [6.05, 0.37, 3.75], [0.23, 8.4, 2.14], [0.4, 4.72, 7.33], [0.15, 8.31, 5.13], [2.64, 1.98, 4.91], [0.06, 8.65, 10.69], [4.87, 0.34, 9.23], [3.25, 2.31, 9.68], [9.29, 9.32, 3.41], [10.15, 0.03, 2.93], [11.05, 7.68, 7.89], [7.92, 3.07, 2.76], [6.39, 10.18, 10.83], [8.82, 3.35, 11.15], [3.3, 6.19, 10.48], [9.11, 9.68, 6.39], [1.1, 6.52, 11.32], [2.54, 4.09, 3.61], [7.65, 3.86, 8.39], [4.16, 3.32, 0.31], [6.73, 8.62, 4.68], [2.19, 10.18, 3.99], [8.91, 5.76, 7.69], [8.43, 1.44, 6.47], [0.78, 2.0, 6.61], [1.76, 11.07, 9.63], [5.59, 7.17, 9.01], [2.31, 10.2, 0.99], [1.69, 9.56, 7.06], [0.11, 2.3, 9.53], [6.4, 9.75, 7.55], [5.08, 5.48, 0.61], [2.19, 6.75, 6.65], [11.06, 5.6, 2.27], [8.77, 5.67, 1.69], [8.87, 3.24, 4.87], [5.27, 6.29, 6.75], [5.11, 9.65, 3.21], [7.15, 0.74, 0.54]]}}, "density": {"method": "It's an input.", "g_per_cm3": 2.57}, "pressure": {"method": "The static pressure at that density, in r²SCAN+rVV10 by our DFT code.", "known_error": "It was within 1.5 GPa of VASP's in 19 films. It depends on the quench, and isn't a prediction of a deposited film's stress.", "gpa": -3.4}, "thermal_conductivity": {"method": "Calculated by the harmonic theory of Allen and Feldman, in r²SCAN+rVV10 without spin, by our plane-wave PAW DFT code. That relaxed the cell's atoms again at its volume, to 0.003 eV/Å, and found its force constants by perturbation theory, at 500 eV and the k-point (¼, ¼, ¼). They were interpolated to 4×4×4 wavevectors. The long-ranged forces of the Born charges are left out in this cell, where the filled and empty levels at that k-point, which may be a defect's, lie within 0.5 eV, and the levels there are smeared by 0.05 eV. A mode's diffusivity sums its couplings to the others by the heat flux, and we gave that sum's delta function a Gaussian's standard deviation of 1.3 meV, which is four spacings of the lower half of the modes. The modes have Bose–Einstein statistics, and the structure is frozen at every temperature. Anharmonicity, the long free paths of sound waves, any electrons' heat and a film's interfaces are left out.", "known_error": "It failed its check, and can read far too low. For 17 films of silicon nitride, silicon and carbon at room temperature, it gave a median 0.7 of the measured value, and 0.4 to 1.0 for eight in ten. It told them apart no better than one constant does. Hydrogenated silicon came out at a third of the measured value, and a bulk diamond-like carbon at under a tenth. Three carbon films read 0.8 to 1.5 at room temperature, and 0.4 to 0.9 at 100 K.", "cautions": ["Some of these results are doubtful; see the notes after them."], "at_300_k_w_per_m_k": 0.898, "along_x_y_and_z_at_300_k_w_per_m_k": [0.862, 0.884, 0.949], "by_temperature_w_per_m_k": {"100 K": 0.419, "150 K": 0.618, "200 K": 0.75, "250 K": 0.838, "300 K": 0.898, "400 K": 0.972, "500 K": 1.01, "600 K": 1.04}, "notes_on_the_results": {"cautions": ["In this cell, halving or doubling the Gaussian changes the value at 100 K by 13%."]}}, "run_times": ["r²SCAN+rVV10 relaxation, perturbation theory and Allen–Feldman sums in our DFT code (106 atoms): 685 s on 16 vCPUs (AMD EPYC)."]}